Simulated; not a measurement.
{"formula": "Sr6PN2Cl3", "space_group": "C2/m", "property": "refractive index and optical absorption", "method": {"name": "r²SCAN+rVV10 by independent particles, moved to HSE06's gap, without excitons, local fields, phonons or spin–orbit coupling", "program": "dft", "known_error": "In our tests on 54 crystals with direct gaps over 1.2 eV, it missed the refractive index measured below the gap by 3% on average, while Abbe numbers were about a quarter too high, and absorption near the edge was often only half the measured."}, "notes": ["The onsets share the error of HSE06's gap. In our tests on 150 semiconductors to which it gave 1 to 4 eV, HSE06 missed the measured gap by 0.3 eV on average, and was up to about 1 eV too narrow in ionic ones.", "Coordinates of k are in the reciprocal axes of the conventional cell.", "The remaining notes are on the crystal's structure and ground state.", "The gap in r²SCAN+rVV10 is typically 20 to 30% too narrow, by our tests."], "values": {"refractive_index_at_long_wavelengths": 2.14, "electronic_permittivity": 4.56, "refractive_index_at_589_nm": 2.29, "refractive_index_at_589_nm_by_polarisation": {"perpendicular to the ab plane": 2.26, "along b": 2.3, "along a": 2.3}, "birefringence_at_long_wavelengths": 0.021, "birefringence_at_589_nm": 0.048, "abbe_number": null, "onset_of_direct_absorption_at_1_per_μm_eV": 2.7, "onset_above_band_gap_eV": 0.12, "onset_of_direct_absorption_at_10_per_μm_eV": 3.14, "direct_absorption_at_589_nm_per_μm": 0, "efficiency_of_an_ideal_solar_cell_0.5_μm_thick_by_direct_absorption_percent": 8.9}, "structure": {"cell": {"a": 7.006, "b": 12.133, "c": 7.427, "beta": 108.49}, "sites": [["Sr", "4i", 0.2971, 0, 0.8004], ["Sr", "8j", 0.2491, 0.1822, 0.1989], ["P", "2a", 0, 0, 0], ["N", "4g", 0, 0.3331, 0], ["Cl", "2d", 0, 0.5, 0.5], ["Cl", "4h", 0, 0.1633, 0.5]], "relaxed_in": "r²SCAN+rVV10", "starting_structure": "a calculated one from the Alexandria database"}, "ground_state": {"method": "r²SCAN+rVV10", "program": "dft", "energy_above_hull_meV_per_atom": 36, "magnetic_order": "none"}, "notes_on_the_results": {"notes": ["Every transition is moved up by 0.62 eV, which makes the least direct gap 2.58 eV, as in HSE06. That is also its band gap.", "The transition across r²SCAN+rVV10's least direct gap, at the zone-boundary point k = (0, 1, 0), is weak: its Kane energy 2|p|²/m is 0.06 eV, as a mean over polarisations. The first transition at that point whose mean Kane energy is 1 eV or more lies 2.35 eV higher.", "Some polarisation reaches 1 per μm at 2.70 eV, and at 2.80 eV all of them do, a spread of 0.11 eV. The first polarisation lies along b and the last nearly perpendicular to the ab plane, 90° apart.", "Up to 10 eV, the mean ε₂, smoothed by 0.1 eV, has peaks of 4.3 at 4.8 eV, 4.0 at 6.3 eV and 4.0 at 8.1 eV.", "The mean index rises by 0.1805 from 656 to 486 nm, for an Abbe number of 7.1, which doesn't count, since the crystal absorbs at or near those wavelengths.", "Sunlight (AM1.5G) offers 5.2 mA/cm² above the band gap of 2.58 eV, of which a film 500 nm thick on a mirror, with no reflection at its front, absorbs 4.2. With only the radiative loss of a perfect absorber with that gap, a film's efficiency would be 8.9%."]}, "run_times": {"this_property": ["HSE06 single point with band energies (12 atoms, 36 k-points, bands at 4 k-points): 19 s on 16 vCPUs (AMD EPYC).", "r²SCAN+rVV10 single point with independent-particle optics (12 atoms, 63 k-points, 133 bands, k·p interpolation between the k-points): 2.3 min on 4 vCPUs (Intel Xeon).", "r²SCAN+rVV10 single point with independent-particle optics (12 atoms, 63 k-points, 1 k-point for the optics, 52 empty bands): 62 s on 4 vCPUs (Intel Xeon).", "Together these used 18 vCPU-minutes."]}}